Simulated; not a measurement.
{"compound": "Cu(C8H5F3NO)2", "formula": "C16H10CuF6N2O2", "g_per_mol": 439.8, "ligands_with_charges_guessed_from_their_bond_lengths": {"C8H5F3NO": "[O-]C(=Cc1ccccn1)C(F)(F)F, bound by 1 N and 1 O"}, "crystal": "The start is a measured structure (at 293 K, Giebelhaus et al., 2013, doi:10.1039/c3ta11867c; COD 7239537). As it's used here, it's in P-1 and is made of molecules, with 2 C16H10CuF6N2O2 in a primitive cell.", "method": "Plane-wave PAW DFT in VASP 6.6.1, at 520 eV, without spin–orbit coupling. rev-vdW-DF2 relaxed the crystal, with its cell and in its starting symmetry unless a mode at Γ proved clearly unstable, and the free molecule. r²SCAN-D4, r²SCAN+rVV10 and, in all but the dearest crystals, PBE0-D4 are single points on those structures. The compound is taken to stay this crystal and to evaporate whole: melting, other crystal forms, the loss of a ligand and decomposition weren't calculated, so a value doesn't show that it can be sublimed. Each molecule is in a cube that keeps it over 9 Å from its images, with a dipole correction. The crystal's k-mesh is 2×2×2 for its energies, in a primitive cell of 8.2×9.9×10.7 Å. PBE0's exact exchange is cut off at 7 Å in both phases. No larger or smaller molecule was tried in the vapour. Every method shares rev-vdW-DF2's harmonic vibrations. The crystal has no thermal expansion or disorder, which overstates the entropy of sublimation and the pressure. The gas is ideal, with one conformer and any mirror image. Above its melting point the real pressure is the liquid's, which is lower. The vibrations come from finite differences, of 0.015 Å in the gas and 0.015 Å in the crystal, in a cell of 222 atoms at one k-point, with Phonopy and no dipole–dipole correction. Imaginary modes count as real, and none as under 8 cm⁻¹. By our own approximation, each group that can turn has a weak further spring, so that its entropy tends to a free rotor's and doesn't grow without limit.", "known_errors": ["In a check against measurements, rev-vdW-DF2 met our marks for enthalpies and temperatures, but missed our mark for changes between like compounds. They're mostly halides, carbonyls, cyclopentadienyls and β-diketonates, with no amide or alkoxide. Some vibrations, single points and gases' shapes were redone after its first scores.", "On 69 measured crystals the enthalpy's mean error was 13% in rev-vdW-DF2, 13% in r²SCAN-D4, 19% in r²SCAN+rVV10 and 11% in PBE0-D4, with biases of +8%, +3%, +17% and +3%. Part of that is the measurements', as two of one compound differ by 13% on average, in the 39 that have several. In rev-vdW-DF2 the change between 92 like pairs was off by 14 kJ/mol (81% of its mean size), with the right sign in 40 of the 53 changes of 10 kJ/mol or more.", "On 29, the kelvins at which a measured pressure is reached were off by 8%, 12%, 8% and 12%, in that order of methods, and the pressures by a mean 1.0, 1.6, 1.0 and 1.7 powers of ten. For the 16 metal-organics, hypothetical packings included, log10 of the calculated pressure over the measured one averaged +1.2, +1.9, +0.1 and +2.4, and 9 M(acac)3's entropies of sublimation were 12 to 20% too high, which r²SCAN+rVV10's high enthalpies offset.", "Hypothetical packings were off by 24% in 25 enthalpies and 15% in 6 temperatures, in rev-vdW-DF2. The worst temperature, ZrBr4's, was off by -44%.", "A second DFT program, our DFT code, repeated 44 early crystals' static energies on the same structures. It differed by a mean 1.5% in r²SCAN+rVV10, but was always lower in rev-vdW-DF2: by 4 to 7% for compounds with carbon, and by up to 18% for halides.", "In small crystals, 680 eV (six tested) or finer grids (five) moved the static energies by 0.6% at most. Another 3 Å on the least vacuum and the mesh's least repeat (eleven) moved them by up to 0.3%, or 2% in SbI3. A larger cell for the vibrations moved six crystals' entropies by up to 1.6%, and their lowest optical modes by up to 7%, but in 39 whose first cell had forces of over 0.04 eV/Å it moved the entropy by up to 6%, and in 17 of those a low mode by 10 to 58%. ", "For a random 30 early molecules of over 35 atoms, a longer search of the gas's shapes, from another seed, gained at most 0.6 kJ/mol (0.3% of the static energy). "], "spin": {"net_unpaired_electrons": "1", "about": "The lowest that was found in r²SCAN, for the molecule in its starting shape. It's held in both phases, with the crystal's molecules parallel.", "others_in_kJ_per_mol_above_it": {"3": 250}}, "sublimation": [{"change": "Cu(C8H5F3NO)2, crystal → Cu(C8H5F3NO)2, gas", "static_energy_kJ_per_mol": {"rev-vdW-DF2": 142.5, "r²SCAN-D4": 146.1, "r²SCAN+rVV10": 164.9, "PBE0-D4": 139.2, "range": "25.7 kJ/mol, 17% of their mean size"}, "enthalpy_at_298_K_kJ_per_mol": {"rev-vdW-DF2": 138.3, "r²SCAN-D4": 142.0, "r²SCAN+rVV10": 160.8, "PBE0-D4": 135.1, "range": "25.7 kJ/mol, 18% of their mean size"}, "entropy_at_298_K_and_1_bar_J_per_mol_K": 257, "zero_point_change_kJ_per_mol": -3.0}], "vapour_pressure_over_the_crystal": {"°C": [25, 125, 175, 225], "log10_Pa": {"r²SCAN-D4": [-6.4, -0.2, 1.8, 3.5], "r²SCAN+rVV10": [-9.7, -2.7, -0.4, 1.5], "PBE0-D4": [-5.2, 0.7, 2.6, 4.2]}, "K_at_which_it_is_133_Pa_(1_Torr)": {"rev-vdW-DF2": 444, "r²SCAN-D4": 456, "r²SCAN+rVV10": 518, "PBE0-D4": 434, "range": "84 K, 18% of their mean size"}}, "parts_of_the_first_static_energy_kJ_per_mol": {"parting_the_rigid_molecules_in_rev-vdW-DF2": 157.9, "their_relaxing_in_the_gas_in_rev-vdW-DF2": -15.4, "the_D4_term_of_r²SCAN-D4": 88.7, "the_D4_term_of_PBE0-D4": 152.2}, "in_rev-vdW-DF2": {"mean_bonds_Å": {"measured": {"Cu–O": 1.916, "Cu–N": 2.042}, "relaxed_crystal": {"Cu–O": 1.949, "Cu–N": 2.023}, "gas": {"Cu–O": 1.915, "Cu–N": 1.998}}, "crystal": {"density_g_per_cm3": 1.88, "short_contacts_between_molecules_Å": {"F···C": 2.94, "F···F": 2.74, "C···H": 2.82, "Cu···Cu": 3.47}, "lowest_optical_modes_at_Γ_cm-1": "23 25 31 33 37 38 44 51 51 56 61 67", "space_group": "P-1", "hall_symbol": "-P 1", "cell_Å_and_degrees": [8.211, 9.931, 10.693, 87.748, 73.196, 68.896], "fractional_sites": "Cu 0.2866 0.0093 0.0983; F 0.9404 0.4140 0.3475; F 0.9997 0.3425 0.5319; F 0.7981 0.2852 0.4710; F 0.4735 0.5852 0.8975; F 0.6960 0.6463 0.7751; F 0.4763 0.6460 0.6971; O 0.0929 0.1412 0.2375; O 0.4635 0.8731 0.9510; N 0.4020 0.8868 0.2275; N 0.1539 0.1259 0.9739; C 0.5998 0.7124 0.3863; C 0.9158 0.2894 0.8360; C 0.6199 0.6597 0.2613; C 0.9357 0.3531 0.9422; C 0.4764 0.8506 0.4312; C 0.0202 0.1449 0.7981; C 0.2379 0.0759 0.4080; C 0.2584 0.9163 0.8194; C 0.5201 0.7501 0.1860; C 0.0542 0.2676 0.0084; C 0.3739 0.9375 0.3522; C 0.1438 0.0636 0.8661; C 0.1115 0.1621 0.3510; C 0.4038 0.8360 0.8616; C 0.9643 0.3007 0.4258; C 0.5115 0.6798 0.8062; H 0.6771 0.6452 0.4483; H 0.8212 0.3525 0.7830; H 0.7116 0.5501 0.2225; H 0.8579 0.4669 0.9749; H 0.4507 0.8934 0.5304; H 0.0115 0.0913 0.7142; H 0.2320 0.1105 0.5051; H 0.2256 0.8677 0.7448; H 0.5348 0.7151 0.0867; H 0.0687 0.3109 0.0950"}, "gas": {"Cu(C8H5F3NO)2": {"search": "The learned potential OrbMol-v2 relaxed 16 shaken starts, with any groups turned, and no other isomer tried. DFT relaxed the shape that it has in the crystal's start, and the potential's lowest. They ended within 0.3 kJ/mol.", "ligand_atoms_at_bonding_distance": "Cu has 2 N and 2 O", "dipole_D_in_r²SCAN": 4.13, "symmetry_within_0.3_Å": {"symmetry_number": 2, "is_chiral": true}, "lowest_modes_cm-1": "15 19 24 34 35 61 64 97 106 111 120 150", "structure_Å": "Cu -0.010 0.016 0.021; F 3.963 2.295 0.136; F 3.651 3.375 -1.752; F 4.075 1.221 -1.775; F -2.661 -3.545 -1.264; F -3.987 -2.255 -0.083; F -3.202 -4.113 0.787; O 1.715 0.752 -0.368; O -1.410 -1.253 -0.287; N -1.019 1.453 -0.932; N 0.682 -0.898 1.657; C -2.625 3.409 -2.121; C 1.743 -1.959 4.017; C -3.203 2.278 -1.530; C 2.324 -0.833 3.420; C -1.251 3.537 -2.111; C 0.644 -2.538 3.417; C 0.989 2.723 -1.540; C -1.032 -2.653 1.632; C -2.367 1.335 -0.957; C 1.766 -0.346 2.251; C -0.434 2.547 -1.511; C 0.103 -2.005 2.220; C 1.912 1.866 -1.004; C -1.671 -2.262 0.487; C 3.399 2.199 -1.109; C -2.878 -3.055 -0.010; H -3.248 4.176 -2.585; H 2.153 -2.376 4.939; H -4.281 2.125 -1.511; H 3.194 -0.336 3.849; H -0.764 4.399 -2.569; H 0.170 -3.421 3.847; H 1.356 3.624 -2.028; H -1.415 -3.528 2.153; H -2.765 0.428 -0.504; H 2.192 0.515 1.736"}}}, "run_times": ["r²SCAN single point on a molecule, to choose its spin, in VASP, 2 runs (37 atoms): 347 to 428 s each on 16 vCPUs (AMD EPYC).", "rev-vdW-DF2 relaxation of a crystal and its cell in VASP (74 atoms): 2,913 s on 16 vCPUs (AMD EPYC).", "rev-vdW-DF2 force constants of a crystal by finite differences in VASP, 19 runs (222 atoms): 2,957 to 4,431 s each on 32 vCPUs (AMD EPYC, Intel Xeon).", "phonons and free energies from the force constants, in Phonopy (74 atoms): 4 s on 4 vCPUs (AMD EPYC).", "single points on a crystal, up to r²SCAN+rVV10, in VASP (74 atoms): 923 s on 16 vCPUs (AMD EPYC).", "single points on a crystal, up to PBE0, in VASP (74 atoms): 8,728 s on 32 vCPUs (AMD EPYC).", "rev-vdW-DF2 single point on a molecule in its crystal's shape, in VASP (37 atoms): 1,627 s on 16 vCPUs (AMD EPYC).", "a search of a molecule's shapes, with the learned potential OrbMol-v2 (37 atoms): 46 s on 8 vCPUs (AMD EPYC).", "rev-vdW-DF2 relaxation of a molecule in VASP, 2 runs (37 atoms): 2,182 to 3,713 s each on 16 vCPUs (AMD EPYC).", "rev-vdW-DF2 force constants of a molecule by finite differences in VASP, 3 runs (37 atoms): 4,350 to 5,116 s each on 16 vCPUs (AMD EPYC, Intel Xeon).", "single points on a molecule, up to r²SCAN+rVV10, in VASP (37 atoms): 1,088 s on 16 vCPUs (AMD EPYC).", "single points on a molecule, up to PBE0, in VASP (37 atoms): 1,220 s on 16 vCPUs (AMD EPYC)."]}